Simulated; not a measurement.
{"material": "Fm-3m Ni(100) on P2₁3 PdGa(100)", "family": "joints between two conductors", "design": {"substrate": "PdGa", "film": "Ni", "fit": 1}, "method": "One abrupt interface between two stoichiometric slabs in vacuum, at 0 K, with the film strained to the substrate. Indices are on the axes of each space group's standard setting. Each crystal was relaxed beforehand in r²SCAN+rVV10 in VASP. The learned potential PET-MAD ranked its faces and endings, and with D3 chose the arrangement, and but for magnetic metals and some other magnets set the film's thinning and inner displacements and each slab's far face, which DFT holds as they are. r²SCAN+rVV10 in our DFT code (PAW, 480 eV, dipole correction) relaxed up to 6 Å on each side of the interface, and the same atoms of each slab alone, for up to three pairs of endings. The values are those of the pair with the highest work of separation less the cost of its two cuts, which is the potential's less what the bare slabs gain in DFT.", "check_against_measurements": {"summary": "The works were compared with published values for 30 pairs. The 6 pairs of solid elements, whose values rest on estimated surface energies, were 0.27 J/m² off (root mean square), but the 24 of a metal on a carbide, nitride or boride, mostly measured as liquid drops and then raised by 28% (the median by which the solid metals' calculated surface energies exceed their liquids' measured surface tensions), were 1.3 J/m² too high on average, and their differences hardly beat predicting none (1.15 against 1.26 J/m²). The work functions of 41 faces, nearly all of elements, were 0.31 eV off, and 0.11 eV too low on average. Works between other compounds, and the distance, are unchecked. About a fifth of the library was added after this comparison: most of its magnets, ordered alloys and semimetals, every crystal of over 24 atoms, and those with Pr, Nd or a noble gas.", "properties": {"work of separation": {"bar": "missed, with an error in a change of 1.18 J/m², against a bar of 0.45 and 1.44 for predicting no change", "least_change_taken_as_resolved": "1.45 J/m²"}, "contact potential": {"bar": "missed, with an error in a change of 0.41 eV, against a bar of 0.30 and 0.82 for predicting no change", "least_change_taken_as_resolved": "0.45 eV"}}}, "warnings": ["Nothing tests how far the two crystals would react in time, or whether this interface could be grown. Other faces, endings or oxygen contents can give very different values."], "caution": "Some of these results are doubtful; see the notes after them.", "substrate": {"formula": "PdGa", "space_group": "P2_13", "lattice_lengths_A": [4.889, 4.889, 4.889], "face": "(100)", "cells_in_the_ending": 1, "outer_planes_before_relaxing": "PdGa, PdGa at 1.0 Å, PdGa at 2.5 Å", "on_the_relaxed_bare_face": "each element's outermost atom lies at a depth of 0.0 Å for Ga and 0.0 Å for Pd", "bare_work_function_eV": 4.55}, "film": {"formula": "Ni", "space_group": "Fm-3m", "lattice_lengths_A": [3.469, 3.469, 3.469], "face": "(100)", "cells_in_the_ending": 1, "outer_planes_before_relaxing": "Ni, Ni at 1.7 Å", "note": "The lattice lengths are the unstrained crystal's, and the bare levels the strained film's.", "bare_work_function_eV": 5.06}, "fit": "4 cells of Ni(100) on 1 of PdGa(100), with [01-1] along [010], in 23.9 Å² and 48 atoms; the film is strained by −0.3% and −0.3% in the plane and +0.4% along its normal", "values": {"work_of_separation_J_per_m2": 3.8, "shortest_distance_across_A": 2.35, "contact_potential_eV": 0.51}, "standard_errors": {}, "definitions": {"work_of_separation_J_per_m2": "The energy to part the interface into two relaxed slabs, with the film still strained.", "shortest_distance_across_A": "The shortest distance between an atom of the substrate and one of the film.", "contact_potential_eV": "The film's work function less the substrate's, on the bare faces that join."}, "search": ["the learned potential PET-MAD, with D3's dispersion, relaxed 32 placings, and has a work of separation of 4.39 J/m² for this one", "PdGa ends, before relaxing and in one cell of its face, in PdGa, PdGa at 1.0 Å, PdGa at 2.5 Å", "in the search, ferromagnetic Ni kept its bulk's structure throughout"], "other_endings": [], "bonding": "shortest distance across 2.35 Å (Ni–Ga, the film's atom first); contacts within 1.17 times their covalent radii and 0.7 Å of both atoms' shortest: Ni–Ga 33.5 per nm² at 2.35–2.55 Å, Ni–Pd 29.3 per nm² at 2.67–3.02 Å", "structure": {"cell_A": [[4.889, 0.0, 0.0], [0.0, 4.889, 0.0], [0.0, 0.0, 35.84]], "symbols": "Pd Ga Ga Pd Pd Ga Ga Pd Pd Ga Ga Pd Pd Ga Ga Pd Pd Ga Ga Pd Ni Ni Ni Ni Ni Ni Ni Ni Ni Ni Ni Ni Ni Ni Ni Ni Ni Ni Ni Ni Ni Ni Ni Ni Ni Ni Ni Ni", "substrate_atoms": 20, "positions_from_the_learned_potential_A": [[0.78, 4.26, 6.66], [1.67, 1.85, 6.61], [3.24, 4.17, 7.3], [4.15, 1.75, 7.51], [1.73, 0.76, 9.0], [0.75, 3.23, 8.99], [4.11, 0.78, 9.87], [3.15, 3.18, 9.94], [0.7, 4.19, 11.35], [1.68, 1.68, 11.42], [3.18, 4.16, 12.28], [4.17, 1.75, 12.32], [1.69, 0.74, 13.8], [0.76, 3.18, 13.9], [4.15, 0.71, 14.64], [3.15, 3.19, 14.67], [0.49, 4.0, 16.32], [0.22, 1.52, 17.11], [2.86, 3.75, 17.11], [2.61, 1.26, 16.58], [1.52, 2.62, 29.23], [2.75, 1.4, 27.49], [1.52, 2.62, 25.75], [2.75, 1.4, 24.01], [1.52, 2.62, 22.27], [2.75, 1.4, 20.53], [1.52, 2.62, 18.79], [3.97, 2.62, 29.23], [0.3, 1.4, 27.49], [3.97, 2.62, 25.75], [0.3, 1.4, 24.01], [3.97, 2.62, 22.27], [0.3, 1.4, 20.53], [3.97, 2.62, 18.79], [1.52, 0.17, 29.23], [2.75, 3.84, 27.49], [1.52, 0.17, 25.75], [2.75, 3.84, 24.01], [1.52, 0.17, 22.27], [2.75, 3.84, 20.53], [1.52, 0.17, 18.79], [3.97, 0.17, 29.23], [0.3, 3.84, 27.49], [3.97, 0.17, 25.75], [0.3, 3.84, 24.01], [3.97, 0.17, 22.27], [0.3, 3.84, 20.53], [3.97, 0.17, 18.79]], "relaxed_positions_A": [[0.78, 4.26, 6.66], [1.67, 1.85, 6.61], [3.24, 4.17, 7.3], [4.15, 1.75, 7.51], [1.73, 0.76, 9.0], [0.75, 3.23, 8.99], [4.11, 0.78, 9.87], [3.15, 3.18, 9.94], [0.7, 4.19, 11.35], [1.68, 1.68, 11.42], [3.18, 4.16, 12.28], [4.19, 1.76, 12.33], [1.7, 0.73, 13.8], [0.76, 3.18, 13.91], [4.14, 0.7, 14.63], [3.15, 3.18, 14.68], [0.49, 4.04, 16.34], [0.21, 1.56, 17.09], [2.88, 3.72, 17.12], [2.62, 1.24, 16.6], [1.52, 2.62, 29.23], [2.75, 1.39, 27.49], [1.52, 2.62, 25.75], [2.75, 1.39, 24.01], [1.53, 2.62, 22.27], [2.74, 1.39, 20.53], [1.52, 2.62, 18.8], [3.97, 2.62, 29.23], [0.3, 1.39, 27.49], [3.97, 2.62, 25.75], [0.3, 1.39, 24.01], [3.97, 2.62, 22.27], [0.31, 1.39, 20.56], [3.97, 2.61, 18.87], [1.52, 0.17, 29.23], [2.75, 3.84, 27.49], [1.52, 0.17, 25.75], [2.75, 3.84, 24.01], [1.52, 0.17, 22.28], [2.74, 3.85, 20.55], [1.51, 0.16, 18.78], [3.97, 0.17, 29.23], [0.3, 3.84, 27.49], [3.97, 0.17, 25.75], [0.3, 3.84, 24.01], [3.97, 0.17, 22.27], [0.31, 3.85, 20.53], [3.98, 0.17, 18.81]], "largest_force_eV_per_A": 0.024}, "notes_on_the_results": {"warnings": ["The joined cell has rearranged, moving an atom of Pd in PdGa by 1.8 Å, and another search could end elsewhere."]}, "run_times": ["structure search with the learned potential PET-MAD and D3 (48 atoms): 110 s on 16 vCPUs (AMD EPYC).", "r²SCAN+rVV10 relaxation of a slab in our DFT code, 3 runs (20 to 48 atoms): 33 to 284 s each on 16 vCPUs (AMD EPYC).", "r²SCAN+rVV10 single point of a slab in our DFT code, 3 runs (20 to 48 atoms): 22 to 661 s each on 16 vCPUs (AMD EPYC, Intel Xeon)."]}